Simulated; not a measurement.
{"formula": "TlAgMoO4", "space_group": "P2_1/m", "property": "refractive index and optical absorption", "method": {"name": "r²SCAN by independent particles, moved to HSE06's gap, without excitons, local fields, phonons or spin–orbit coupling", "program": "dft", "known_error": "In our tests on 54 crystals with direct gaps over 1.2 eV, it missed the refractive index measured below the gap by 3% on average, while Abbe numbers were about a quarter too high, and absorption near the edge was often only half the measured."}, "notes": ["If p, d or f levels of Tl form a band edge, spin–orbit coupling mixes them, which can brighten a weak or forbidden transition, though not one that parity forbids, and can shrink the spread between polarisations.", "The onsets share the error of HSE06's gap. In our tests on 25 oxides of early transition metals to which it gave 2 to 4 eV, HSE06 missed the measured gap, mostly an edge of absorption, by 0.4 eV on average, and was usually too wide.", "Coordinates of k are in the reciprocal axes of the conventional cell.", "The remaining notes are on the crystal's structure and ground state.", "r²SCAN puts Cu's and Ag's filled d levels too high, so such a compound's gap is typically 0.8 to 1.5 eV too narrow, and can close."], "caution": "Some of these results are doubtful; see the notes after them.", "structure": {"cell": {"a": 6.652, "b": 6.205, "c": 6.653, "beta": 104.9}, "sites": [["Tl", "2e", 0.0579, 0.25, 0.2534], ["Ag", "2e", 0.591, 0.25, 0.1681], ["Mo", "2e", 0.6163, 0.25, 0.7034], ["O", "2e", 0.3526, 0.25, 0.5699], ["O", "2e", 0.7712, 0.25, 0.525], ["O", "4f", 0.3235, 0.5157, 0.1342]], "relaxed_in": "r²SCAN", "starting_structure": "a calculated one from the Alexandria database"}, "values": {"refractive_index_at_long_wavelengths": 2.06, "electronic_permittivity": 4.25, "refractive_index_at_589_nm": 2.14, "refractive_index_at_589_nm_by_polarisation": {"along b": 2.09, "at 3° from c": 2.12, "nearly perpendicular to the bc plane": 2.21}, "birefringence_at_long_wavelengths": 0.102, "birefringence_at_589_nm": 0.116, "abbe_number": 19, "onset_of_direct_absorption_at_1_per_μm_eV": 3.65, "onset_above_band_gap_eV": 0.06, "onset_of_direct_absorption_at_10_per_μm_eV": 4.17, "direct_absorption_at_589_nm_per_μm": 0, "efficiency_of_an_ideal_solar_cell_0.5_μm_thick_by_direct_absorption_percent": 0.7}, "ground_state": {"method": "r²SCAN", "program": "dft", "energy_above_hull_meV_per_atom": 50, "magnetic_order": "none"}, "notes_on_the_results": {"notes": ["Every transition is moved up by 0.76 eV, which makes the least direct gap 3.59 eV, as in HSE06. That is also its band gap.", "The transition across r²SCAN's least direct gap, at the zone-boundary point k = (0.5, 0, 0), is forbidden or nearly so: its Kane energy 2|p|²/m is under 0.01 eV. The first transition at that point whose mean Kane energy is 1 eV or more lies 1.00 eV higher.", "Some polarisation reaches 1 per μm at 3.59 eV, and at 3.99 eV all of them do, a spread of 0.40 eV. The first polarisation lies nearly perpendicular to the bc plane and the last at 3° from c, 79° apart.", "Up to 11 eV, the mean ε₂, smoothed by 0.1 eV, has peaks of 4.8 at 5.4 eV, 4.9 at 6.2 eV and 5.3 at 8.9 eV.", "Spin–orbit coupling, which is left out, narrows the least direct gap by 0.08 eV, and may move the onsets by as much."]}, "run_times": {"this_property": ["HSE06 single point with band energies (14 atoms, 36 k-points, bands at 7 k-points): 33 s on 16 vCPUs (Intel Xeon).", "r²SCAN single point with independent-particle optics (14 atoms, 72 k-points, 36-point k-mesh for the optics, 133 bands, k·p interpolation between the k-points): 68 s on 4 vCPUs (Intel Xeon).", "r²SCAN single point with independent-particle optics (14 atoms, 72 k-points, 1 k-point for the optics, 36 empty bands): 32 s on 4 vCPUs (Intel Xeon).", "Together these used 15 vCPU-minutes."]}}